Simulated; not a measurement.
{"formula": "KHSO5·H2O", "space_group": "C2/c", "property": "orbital make-up of the electronic states", "method": {"name": "r²SCAN+rVV10, with Löwdin's projections of the states", "program": "our DFT code", "known_error": "In our tests on 61 crystals, our DFT code and VASP agreed within 0.05 eV on a centre and 1 point on a share nine times in ten, but another choice of orbitals often changes a share by 10 to 60% of itself, and typically moves a centre by 0.1 eV, or by 0.3 for an early metal's d and 0.7 for a metal's p."}, "notes": ["Our DFT code projects the states on free atoms' orbitals, made orthogonal by Löwdin's method, and our own script averages over energy, so counts and shares are approximate.", "A shell's centre is the mean energy of the middle 80% of its filled states, over all its element's atoms, and its marks are the means around their 10% and 90% points. Its count includes its share of the bonds, so a formally empty shell has one too.", "What a shell has below the lowest energy that is counted, as in the 2s bands of N, O and F, is left out, so its count can be short.", "Energies are from the valence-band top, and states are counted down to −12 eV, or −17 for K 3p. A shell may have gaps between its marks, so its centre is a mean and needn't be a level. Weight in a distant band can pull a mark far out, and the centre too.", "The shares of the highest filled and the lowest empty state are means over any states that are degenerate with them. Those within 0.3 eV can differ, since a flatter band nearby can outweigh that state.", "The rest of the states lies in shells that aren't named, such as most elements' outer s, or in no orbital, as between the atoms. Most metals' empty p shells aren't projected on, so their neighbours' counts and shares take in part of that weight.", "The remaining notes are on the crystal's structure and ground state.", "The gap in r²SCAN+rVV10 is typically 20 to 30% too narrow, by our tests."], "structure": {"cell": {"a": 18.001, "b": 7.646, "c": 7.313, "beta": 90.66}, "sites": [["K", "8f", 0.1802, 0.1194, 0.3776], ["H", "8f", 0.0382, 0.1806, 0.0525], ["H", "8f", 0.047, 0.3782, 0.3762], ["H", "8f", 0.0488, 0.3126, 0.5741], ["S", "8f", 0.1516, 0.3595, 0.8568], ["O", "8f", 0.0409, 0.2718, 0.4486], ["O", "8f", 0.0787, 0.4119, 0.7873], ["O", "8f", 0.0888, 0.1235, 0.0424], ["O", "8f", 0.1369, 0.275, 0.0597], ["O", "8f", 0.1856, 0.2237, 0.7477], ["O", "8f", 0.2002, 0.4983, 0.41]], "relaxed_in": "r²SCAN+rVV10", "starting_structure": "a calculated one from the Materials Project"}, "values": {"filled_shells": {"K 3p": {"electrons_per_atom": 6.0, "centre_eV": -10.41, "lower_mark_eV": -10.6, "upper_mark_eV": -10.1}, "H 1s": {"electrons_per_atom": 0.3, "centre_eV": -6.22, "lower_mark_eV": -7.9, "upper_mark_eV": -3.3}, "S 3p": {"electrons_per_atom": 1.3, "centre_eV": -5.68, "lower_mark_eV": -8.0, "upper_mark_eV": -2.7}, "O 2p": {"electrons_per_atom": 4.7, "centre_eV": -2.86, "lower_mark_eV": -6.9, "upper_mark_eV": -0.2}}, "shares_within_0.3_eV_of_the_valence_band_top_percent": {"O 2p": 98, "the rest": 1}, "shares_within_0.3_eV_of_the_conduction_band_bottom_percent": {"O 2p": 76, "H 1s": 3, "S 3p": 2, "the rest": 19}, "shares_of_the_highest_filled_state_percent": {"O 2p": 98, "the rest": 2}, "shares_of_the_lowest_empty_state_percent": {"O 2p": 72, "H 1s": 3, "S 3p": 2, "the rest": 23}}, "ground_state": {"method": "r²SCAN+rVV10", "program": "our DFT code", "energy_above_hull_meV_per_atom": 96, "magnetic_order": "none"}, "notes_on_the_results": {"notes": ["The highest energy at which K 3p holds most of the states is −10.25 eV, and the next band begins 1.00 eV above that."]}, "run_times": {"this_property": ["Our DFT code, r²SCAN+rVV10 single point with density of states (44 atoms, 4×4×4 k-mesh, 8×8×8 k-mesh for the density of states): 90 s on 16 vCPUs (AMD EPYC)."]}}